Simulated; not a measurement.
{"formula": "CaV2O4", "space_group": "P2_1/c", "property": "magnetic ordering temperature, exchange couplings and magnons", "method": {"name": "r²SCAN linear response, with a classical Monte Carlo", "program": "The DFT code and UppASD 6.0.2"}, "notes": ["The spins are turned slightly, with all the electrons free to relax, and the energy is mapped on E = −Σ J e·e over pairs of unit vectors, so a positive J favours parallel spins.", "The magnons are from linear spin-wave theory without anisotropy.", "The response leaves out the U with which the crystal was relaxed.", "The Curie–Weiss temperature is much rougher than an ordering temperature, and can have the wrong sign where couplings compete.", "A coupling's neighbours are the number of such pairs that an atom of its first site has, on average.", "With the same couplings, quantum spins S would have mean-field and Curie–Weiss temperatures (S + 1)/S times as large as these classical ones.", "An element's sites are numbered as they come in the structure.", "The remaining notes are on the crystal's structure and ground state.", "In our tests on oxides, the gap in r²SCAN with a U missed measured ones by 0.5 eV on average, and was about as often too wide as too narrow.", "r²SCAN+U can choose the wrong magnetic order, or give one to a crystal that really has none.", "With a U, an order of the d orbitals can distort a crystal far more than it really does."], "structure": {"cell": {"a": 3.021, "b": 10.671, "c": 9.198, "beta": 90.84}, "sites": [["Ca", "4e", 0.2404, 0.154, 0.244], ["V", "4e", 0.2499, 0.1118, 0.5664], ["V", "4e", 0.2563, 0.6048, 0.581], ["O", "4e", 0.2225, 0.2188, 0.9782], ["O", "4e", 0.2484, 0.5725, 0.0819], ["O", "4e", 0.2583, 0.5253, 0.3835], ["O", "4e", 0.271, 0.6632, 0.7907]], "relaxed_in": "r²SCAN+U (U = 1 eV on V)", "starting_structure": "a measured one from the Crystallography Open Database"}, "values": {"neel_temperature_K": 94, "mean_field_temperature_K": 237, "curie_weiss_temperature_K": -33, "model_keeps_the_order": true, "magnon_bandwidth_meV": 89, "fastest_magnon_speed_km_per_s": 13, "slowest_magnon_speed_km_per_s": 3.6, "mean_spins_with_what_they_induce_μB": {"V1": 1.88, "V2": 1.9}, "chief_couplings": [{"pair": "V1–V1", "distance_Å": 3.02, "neighbours": 2, "spins": "opposed", "J_meV": -27.4}, {"pair": "V1–V1", "distance_Å": 3.07, "neighbours": 1, "spins": "parallel", "J_meV": 2.1}, {"pair": "V1–V1", "distance_Å": 3.09, "neighbours": 1, "spins": "opposed", "J_meV": 2.5}, {"pair": "V2–V2", "distance_Å": 3.02, "neighbours": 2, "spins": "opposed", "J_meV": -18.4}, {"pair": "V2–V2", "distance_Å": 3.08, "neighbours": 1, "spins": "opposed", "J_meV": -6.4}, {"pair": "V2–V2", "distance_Å": 3.09, "neighbours": 1, "spins": "parallel", "J_meV": 0.2}, {"pair": "V1–V2", "distance_Å": 3.55, "neighbours": 1, "spins": "opposed", "J_meV": 4.1}, {"pair": "V1–V2", "distance_Å": 3.61, "neighbours": 1, "spins": "parallel", "J_meV": 7.5}, {"pair": "V1–V2", "distance_Å": 3.64, "neighbours": 1, "spins": "parallel", "J_meV": 15.1}, {"pair": "V1–V2", "distance_Å": 3.64, "neighbours": 1, "spins": "opposed", "J_meV": 8.6}]}, "measured": ["The measured magnetic order is antiferromagnetic, doubling the 10.7 Å and 3.0 Å axes, at 4.2 K, by neutron diffraction, on a polycrystal (quoted by Niazi et al., arXiv:0812.4540, 2008).", "The measured Weiss temperature is −418 K, from the magnetic susceptibility, on a single crystal (Pieper et al., arXiv:0812.1808, 2008).", "A real order can be non-collinear, or repeat over a longer distance than any of the few arrangements that are calculated.", "A measured Weiss temperature is the intercept of a fit, and depends on the range that is fitted and on the crystal field as well as on the exchange.", "Measured on CaV2O4 (Pnma): Curie-Weiss temperature -418 K (from the magnetic susceptibility, on a single crystal).", "Measured on CaV2O4 (CaFe2O4 type, Pnma): Néel temperature 78 K (sample dependent, probably from Ca deficiency).", "Measured on CaV2O4 (Pnma): Néel temperature 66 K (single crystal, as-grown, Ca-deficient (Ca content 0.99), at 1 T, magnetic susceptibility)."], "ground_state": {"method": "r²SCAN+U", "program": "dft", "energy_above_hull_meV_per_atom": 0, "magnetic_order": "antiferromagnetic"}, "notes_on_the_results": {"notes": ["In this calculation it is an insulator.", "All of one atom's couplings add up to: V1 +65.8, V2 +53.1 meV. In such a sum each counts as positive where it favours this order. The model fades them out between 7 and 14 Å, and each sum is of the faded ones, though the chief couplings are given whole. In the model, parallel spins lie 34 meV per spin above this order, with the structure held.", "In the model this order is stable against every small turn, so no spiral, canting or other order lies lower.", "The response is on a k-mesh of 54 points, with a smearing of 0.05 eV.", "The remaining notes are on the crystal's structure and ground state.", "The crystal's relaxation began in space group Pnma with 28 atoms in the primitive cell, and didn't keep that symmetry.", "Only estimates put some other structures of this formula higher, so one may still be lower. They rest partly on stored DFT results in the DFT code's r²SCAN+U, and partly on structures that a learned potential relaxed, and DFT didn't."]}, "run_times": {"this_property": ["r²SCAN single point (56 atoms, 36 k-points, spin-polarised, light settings): 56 s on 16 vCPUs (Intel Xeon).", "r²SCAN single point with exchange couplings (56 atoms, 54 k-points, spin-polarised): 28 min on 16 vCPUs (Intel Xeon).", "UppASD, classical Heisenberg Monte Carlo temperature scan with the model's ground state and spin waves (16 spins and 2,448 couplings per cell, supercells of some thousands of spins): 3.0 min on 2 vCPUs (AMD EPYC).", "Together these used 7.8 vCPU-hours."]}}